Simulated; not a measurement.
{"formula": "KOsBr6", "space_group": "R-3m", "property": "electric field gradients and quadrupole couplings", "method": {"name": "r²SCAN+rVV10", "program": "dft", "known_error": "These runs use the DFT code's usual PAW data, as the ground state did."}, "notes": ["The gradients are for atoms at rest. Vzz is the tensor's principal value of largest size. A coupling is the size of eQVzz/h, for the isotope's tabulated quadrupole moment Q (Stone, IAEA, INDC(NDS)-0833, 2021).", "Spin–orbit coupling is left out, which can move the gradients at and beside Os. In our tests it moved some heavy elements' by next to nothing, and Bi's in Bi₂Se₃ by over half.", "We haven't compared a gradient at Os with measurement, so the known error doesn't cover it.", "The gradients are those of the magnetic state, whose order, uneven filling of the orbitals or slight distortion can give a site a gradient or an asymmetry that the structure's symmetry forbids. Where it makes a site's atoms differ, the largest is given. An NQR line leaves out the hyperfine field of that order, which would split it.", "The gradient at Os depends on how its open d shell is filled, which spin–orbit coupling, left out here, can change. In our tests on four salts of Fe with nearly degenerate d orbitals, the splittings were mostly 1.6 to 3 times too large.", "The remaining notes are on the crystal's structure and ground state.", "Without a U, the gap in r²SCAN+rVV10 of a compound with moments on an open d shell can be several times too narrow.", "The magnetic orders were compared without spin–orbit coupling, which is strong on Os, and can change which is lowest.", "r²SCAN+rVV10 can choose the wrong magnetic order, or give one to a crystal that really has none."], "structure": {"cell": {"a": 9.944, "c": 8.603}, "sites": [["K", "3a", 0, 0, 0], ["Os", "3b", 0, 0, 0.5], ["Br", "18h", 0.1165, 0.8835, 0.6658]], "relaxed_in": "r²SCAN+rVV10", "starting_structure": "a calculated one, made by putting other elements into a structure from the Materials Project or the Crystallography Open Database and relaxing it with the learned potential PET-OMat"}, "values": {"sites": {"K": {"Vzz_1e21_V_per_m2": -0.77, "asymmetry": 0.0, "isotope": "39K", "quadrupole_coupling_size_MHz": 1.13, "highest_NQR_line_MHz": 0.563}, "Os": {"Vzz_1e21_V_per_m2": 2.99, "asymmetry": 0.0, "Vzz_axis": "along c", "isotope": "189Os", "quadrupole_coupling_size_MHz": 62.1, "highest_NQR_line_MHz": 31.0}, "Br": {"Vzz_1e21_V_per_m2": 40.3, "asymmetry": 0.08, "isotope": "79Br", "quadrupole_coupling_size_MHz": 301, "highest_NQR_line_MHz": 151}}}, "ground_state": {"method": "r²SCAN+rVV10", "program": "dft", "energy_above_hull_meV_per_atom": 23, "magnetic_order": "antiferromagnetic"}, "notes_on_the_results": {"notes": ["By Löwdin's projections in the DFT code, Os's d orbitals hold 6.34 electrons, and dxy + dx²−y² − (dxz + dyz)/2 − dz² is +0.04, with z along the axis of Vzz. These counts move charge from anions to cations, so they compare only between sites with like neighbours, and to about 0.03 electron. A positive imbalance makes Vzz more positive, but uneven p orbitals, which aren't counted, often outweigh it.", "The remaining notes are on the crystal's structure and ground state.", "The crystal's strongest bonds, judged by their lengths, formed chains before its relaxation, and now form a three-dimensional network.", "The crystal lies 23 meV per atom above another structure of this formula, one from Alexandria in space group C2/c."]}, "run_times": {"this_property": ["r²SCAN+rVV10 single point with electric field gradients (16 atoms, 80 k-points, spin-polarised): 34 s on 4 vCPUs (Intel Xeon).", "r²SCAN+rVV10 single point (16 atoms, 80 k-points, spin-polarised): 16 s on 16 vCPUs (Intel Xeon).", "Together these used 6.5 vCPU-minutes."]}}